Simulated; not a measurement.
{"formula": "RhAs3", "space_group": "Im-3", "property": "the elastic constants, and the bulk, shear and Young's moduli", "method": {"name": "small strains, starting from the crystal as relaxed in LAK", "program": "VASP 6.6.1", "run_in": "LAK", "as_run": ["VASP strained the relaxed crystal, in LAK."], "in_general": "The cell is strained slightly along each independent direction, its atoms are relaxed, and the elastic constants are read from the stresses, in the ground state's own method and magnetic order. The moduli are Hill's means for a dense polycrystal at 0 K. They say how a perfect crystal gives at first, and nothing of when it yields or breaks. Our DFT code, VASP or ABINIT gives the forces and stresses, and our own scripts fit the constants to them. Outside our DFT code they also relax the atoms, and they correct VASP's stress for its cutoff."}, "notes": ["VASP strained the relaxed crystal, in LAK."], "values": {"bulk_modulus_in_GPa": 107, "shear_modulus_in_GPa": 76, "Young's_modulus_in_GPa": 183}, "structure": {"cell": {"a": 8.631}, "sites": [["Rh", "8c", 0.25, 0.25, 0.25], ["As", "24g", 0, 0.1447, 0.3501]], "relaxed_in": "LAK", "starting_structure": "a measured one from the Crystallography Open Database"}, "notes_on_the_results": {"notes": ["Elastic constants in GPa (atoms relaxed under strains of about 2%): C₁₁ = 210, C₁₂ = 54.8, C₄₄ = 74.0.", "A polycrystal, by Hill's mean: bulk modulus 107 GPa, shear modulus 75.5 GPa, Young's modulus 183 GPa, Poisson's ratio 0.21."]}, "run_times": {"this_calculation": ["The learned potential PET-OMat, finite-difference Hessian to precondition DFT's relaxation, 2 runs (16 atoms): 8 to 9 s each on 4 vCPUs (AMD EPYC).", "VASP, LAK relaxation in a fixed cell for the elastic constants, 2 runs (16 atoms, 8×8×8 k-mesh, 4 steps): 37 to 48 min each on 32 vCPUs (AMD EPYC).", "Together these used 46 vCPU-hours."]}}